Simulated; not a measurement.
{"formula": "TlInThCl6", "space_group": "P-31c", "property": "band gap", "method": {"name": "HSE06, without phonons or spin–orbit coupling, but for the values that name the coupling", "program": "dft", "known_error": "In our tests on ten halides of Tl or Pb, HSE06 without spin–orbit coupling missed the measured gap by 0.3 eV on average, either way."}, "notes": ["The change that spin–orbit coupling makes to the gap is from HSE06 made self-consistent with it.", "In our tests on five halides of Tl or Pb, HSE06's gap with the coupling was 0.4 to 1.0 eV narrower than the measured one."], "structure": {"cell": {"a": 7.817, "c": 11.712}, "sites": [["Tl", "2b", 0, 0, 0], ["In", "2c", "1/3", "2/3", 0.25], ["Th", "2d", "2/3", "1/3", 0.25], ["Cl", "12i", 0.0441, 0.382, 0.6231]], "relaxed_in": "r²SCAN+rVV10", "starting_structure": "a calculated one from the Alexandria database"}, "values": {"band_gap_eV": 4.51, "gap_type": "indirect", "valence_top_at": "Γ", "conduction_bottom_at": "M", "least_direct_gap_eV": 4.59, "least_direct_gap_at": "Γ", "band_gap_with_spin_orbit_eV": 4.26, "least_direct_gap_with_spin_orbit_eV": 4.32}, "ground_state": {"method": "r²SCAN+rVV10", "program": "dft", "energy_above_hull_meV_per_atom": 86, "band_gap_eV": 3.71, "band_gap_with_spin_orbit_eV": 3.57, "magnetic_order": "none"}, "run_times": {"this_property": ["HSE06 single point with band energies (18 atoms, 12 k-points, bands at 2 k-points): 16 s on 16 vCPUs (AMD EPYC).", "HSE06 single point (18 atoms, 12 k-points): 28 s on 16 vCPUs (Intel Xeon).", "HSE06+SOC single point (18 atoms, 12 k-points): 2.5 min on 16 vCPUs (Intel Xeon).", "Together these used 51 vCPU-minutes."]}}